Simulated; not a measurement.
{"material": "amorphous Ti₇₁Nb₂₄La₅ oxide", "family": "optical oxide films and glasses", "design": {"base": "Ti", "second": "Nb", "second_percent": 24, "third": "La", "third_percent": 5, "fourth": null, "fourth_percent": 0}, "nominal_atomic_percent": {"La": 1.62, "Nb": 7.75, "O": 67.69, "Ti": 22.94}, "method": "One cell of this glass, which learned potentials quenched from the melt and DFT then relaxed. One cell's values scatter about the glass's. Springs kept the hot anions from pairing. So fast a quench leaves more disorder than a real glass has, and the composition may really crystallise or unmix. VASP then calculated the cells in r²SCAN+rVV10 at one k-point, without spin. A cell counts as relaxed if no force is over 0.15 eV/Å. A learned potential proposes how the ions follow a strain or a field, and directions in which it slides are pinned. That can leave one cell's modulus a fifth too high. The moduli are Voigt's averages, an upper bound. Neighbours are counted within 1.32 times the cation's usual distance to its three nearest anions, and their means are over the cations. The mean bond length averages each kind of bond's median. The formation energy is from the elements' crystals and molecules, whose runs had their own cutoff and k-meshes, with no correction. The electrons' responses are plain r²SCAN's. The spectrum is of independent electrons on a finer mesh, with the empty bands raised by HSE06's shift. Tauc's line is fitted where α is 30,000 to 200,000 per cm, and no gap is given where it ends well below the cells' lowest transitions. The index is at 633 nm, from ε∞ in a finite field, with that spectrum's dispersion.", "check_against_measurements": {"summary": "Against measurements on dense films and bulk glasses of oxides and oxynitrides, this method's mean error, and its root-mean-square error in a change, were: density 1% low and 5% (45 cases); Young's modulus 18% low and 21% (29 cases); index 1% high and 3% (34 cases); dielectric constant κ 3% low and 37% (76 cases); Tauc gap 13% low and 23% (31 cases, and 1 with no value). Over amorphous materials of all sorts, they were 1% high and 2% for 50 bond lengths, and 1% high and 13% for 53 coordination numbers. No formation energy or thermal conductivity was compared.", "properties": {"density": {"bar": "met", "least_change_taken_as_resolved": "12%"}, "Young's modulus": {"bar": "missed, with an error in a change of 21% (23% among films), against a bar of 11% and 64% for predicting no change", "least_change_taken_as_resolved": "26%"}, "refractive index": {"bar": "missed, with an error in a change of 4.1% among films, against a bar of 3.5% and 19% for predicting no change", "least_change_taken_as_resolved": "7%"}, "dielectric constant κ": {"bar": "missed, with an error in a change of 37% (45% among films), against a bar of 15% and 90% for predicting no change", "least_change_taken_as_resolved": "57%"}, "Tauc gap": {"bar": "missed, with an error in a change of 23%, against a bar of 9% and 39% for predicting no change", "least_change_taken_as_resolved": "26%"}, "mean bond length": {"bar": "missed, with an error in a change of 2.7% among films, against a bar of 2% and 22% for predicting no change", "least_change_taken_as_resolved": "4%"}, "mean coordination number": {"bar": "missed, with an error in a change of 13% (15% among films), against a bar of 10% and 69% for predicting no change", "least_change_taken_as_resolved": "17%"}}}, "atoms_in_the_cell": {"La": 2, "Nb": 8, "O": 69, "Ti": 23}, "density_g_per_cm3": 4.178, "youngs_modulus_gpa": 112.244, "mean_coordination": 5.758, "mean_bond_length_angstrom": 2.002, "formation_energy_ev_per_atom": -3.219, "bulk_modulus_gpa": 83.669, "shear_modulus_gpa": 43.968, "failures": [], "structure_from_the_learned_potential": {"cubic_cell_side_angstrom": 10.855, "positions_angstrom": {"La": [[4.884, 1.122, 5.233], [9.141, 0.801, 10.794]], "Nb": [[10.113, 5.748, 4.254], [10.368, 10.822, 7.174], [4.238, 9.936, 2.203], [7.26, 9.75, 2.197], [7.328, 5.631, 2.323], [0.43, 4.27, 9.756], [7.75, 9.266, 5.94], [5.5, 1.364, 9.039]], "O": [[7.888, 7.346, 10.038], [7.592, 0.799, 1.965], [5.622, 9.848, 0.994], [3.139, 5.181, 7.643], [9.848, 5.344, 10.313], [4.954, 3.396, 8.736], [9.83, 2.224, 1.823], [0.889, 9.307, 7.075], [8.627, 0.217, 6.081], [8.348, 5.525, 4.172], [8.815, 9.383, 1.107], [1.215, 2.209, 3.625], [8.492, 9.573, 3.701], [10.382, 7.545, 3.682], [2.614, 8.378, 9.908], [6.451, 5.299, 0.734], [9.47, 2.377, 4.482], [7.158, 7.796, 4.993], [1.961, 3.151, 6.326], [4.147, 5.84, 10.235], [6.862, 7.786, 2.286], [5.776, 5.852, 3.45], [9.538, 10.68, 8.727], [8.908, 6.477, 1.648], [4.32, 7.47, 7.809], [10.796, 2.433, 10.045], [0.308, 4.601, 7.968], [2.461, 6.228, 2.289], [0.031, 6.566, 5.942], [0.623, 10.703, 10.601], [6.819, 4.92, 9.053], [10.783, 4.691, 2.865], [9.068, 6.592, 7.774], [2.505, 9.996, 1.486], [0.156, 8.075, 1.122], [4.405, 1.123, 2.323], [3.623, 9.882, 6.41], [1.545, 6.93, 7.697], [5.077, 10.308, 8.793], [9.479, 8.906, 6.659], [6.538, 1.983, 7.273], [1.862, 8.348, 4.538], [7.139, 0.927, 9.605], [4.781, 3.928, 6.196], [4.414, 7.338, 5.163], [8.002, 3.859, 6.556], [6.93, 8.401, 7.572], [7.031, 1.895, 4.534], [0.102, 4.299, 5.351], [1.199, 0.75, 8.21], [5.595, 2.502, 10.851], [2.66, 5.636, 5.148], [1.281, 4.149, 0.799], [0.872, 0.483, 5.535], [2.221, 3.15, 9.195], [3.587, 1.128, 10.172], [2.961, 10.751, 3.979], [6.127, 10.247, 6.2], [5.775, 9.867, 3.596], [1.929, 1.778, 1.285], [4.097, 8.112, 2.807], [10.65, 8.076, 9.47], [1.686, 5.851, 10.073], [7.622, 3.726, 2.419], [0.196, 10.402, 2.831], [6.161, 5.879, 6.902], [3.997, 1.523, 7.391], [3.925, 3.961, 1.061], [10.1, 1.991, 6.871]], "Ti": [[1.038, 8.956, 10.632], [2.726, 5.35, 0.762], [1.72, 0.497, 2.722], [5.063, 9.192, 7.456], [2.025, 9.82, 5.633], [3.283, 3.151, 7.629], [7.444, 6.69, 8.36], [4.398, 5.851, 6.369], [3.94, 2.096, 0.876], [6.371, 3.982, 7.362], [10.046, 8.92, 2.607], [0.422, 2.407, 5.444], [5.753, 7.635, 3.82], [2.955, 6.857, 8.972], [8.227, 2.2, 3.068], [1.338, 5.247, 6.535], [10.666, 7.641, 7.531], [2.877, 7.037, 3.928], [8.249, 2.144, 6.011], [5.428, 4.443, 10.37], [1.612, 1.345, 9.758], [9.466, 7.065, 10.834], [0.5, 3.106, 2.136]]}}, "structure_relaxed_by_dft": {"cubic_cell_side_angstrom": 10.864, "positions_angstrom": {"La": [[4.907, 1.151, 5.236], [9.148, 0.796, 10.808]], "Nb": [[10.128, 5.746, 4.232], [10.369, 10.825, 7.173], [4.229, 9.954, 2.241], [7.248, 9.759, 2.193], [7.338, 5.636, 2.327], [0.425, 4.276, 9.766], [7.763, 9.294, 5.899], [5.492, 1.371, 9.05]], "O": [[7.876, 7.361, 10.057], [7.612, 0.789, 1.977], [5.624, 9.858, 1.02], [3.141, 5.179, 7.657], [9.852, 5.342, 10.332], [4.96, 3.406, 8.734], [9.85, 2.201, 1.832], [0.872, 9.299, 7.052], [8.639, 0.23, 6.081], [8.358, 5.529, 4.168], [8.81, 9.388, 1.115], [1.212, 2.218, 3.63], [8.498, 9.56, 3.721], [10.427, 7.549, 3.681], [2.609, 8.377, 9.914], [6.472, 5.283, 0.73], [9.485, 2.377, 4.492], [7.143, 7.794, 5.003], [1.959, 3.158, 6.341], [4.146, 5.844, 10.234], [6.862, 7.786, 2.293], [5.783, 5.841, 3.445], [9.557, 10.678, 8.734], [8.918, 6.512, 1.664], [4.319, 7.475, 7.801], [10.809, 2.429, 10.065], [0.308, 4.599, 7.971], [2.468, 6.232, 2.288], [0.01, 6.562, 5.946], [0.624, 10.701, 10.625], [6.827, 4.922, 9.056], [10.79, 4.679, 2.853], [9.058, 6.612, 7.786], [2.514, 10.037, 1.512], [0.144, 8.082, 1.108], [4.423, 1.143, 2.342], [3.638, 9.881, 6.409], [1.547, 6.934, 7.694], [5.084, 10.318, 8.799], [9.467, 8.92, 6.664], [6.553, 1.998, 7.27], [1.881, 8.366, 4.555], [7.143, 0.946, 9.596], [4.796, 3.937, 6.195], [4.415, 7.32, 5.157], [8.021, 3.879, 6.562], [6.934, 8.413, 7.568], [7.046, 1.907, 4.538], [0.117, 4.306, 5.338], [1.194, 0.731, 8.22], [5.591, 2.508, 10.85], [2.652, 5.641, 5.158], [1.294, 4.153, 0.79], [0.893, 0.501, 5.549], [2.224, 3.141, 9.212], [3.586, 1.128, 10.193], [2.974, 10.763, 3.977], [6.141, 10.257, 6.211], [5.788, 9.878, 3.615], [1.926, 1.774, 1.293], [4.102, 8.127, 2.818], [10.639, 8.068, 9.469], [1.686, 5.844, 10.064], [7.653, 3.727, 2.418], [0.187, 10.402, 2.856], [6.16, 5.892, 6.92], [4.005, 1.532, 7.403], [3.922, 3.964, 1.048], [10.104, 1.998, 6.881]], "Ti": [[1.011, 8.945, 10.606], [2.73, 5.357, 0.752], [1.706, 0.501, 2.741], [5.084, 9.199, 7.464], [2.035, 9.837, 5.645], [3.276, 3.166, 7.651], [7.435, 6.719, 8.372], [4.403, 5.846, 6.37], [3.943, 2.1, 0.889], [6.389, 3.995, 7.37], [10.05, 8.915, 2.613], [0.417, 2.417, 5.456], [5.759, 7.632, 3.822], [2.964, 6.861, 8.971], [8.245, 2.203, 3.075], [1.336, 5.241, 6.544], [10.672, 7.633, 7.505], [2.874, 7.038, 3.937], [8.258, 2.16, 6.025], [5.432, 4.443, 10.374], [1.607, 1.334, 9.769], [9.46, 7.072, 10.842], [0.511, 3.096, 2.122]]}}, "run_times": ["melt and quench on the learned potential PET-MAD-S 1.6 (with VASP's single points, to correct its pressure), 6 runs (96 to 102 atoms): 8,143 to 9,963 s each on 4 vCPUs (AMD EPYC).", "r²SCAN+rVV10 relaxation in VASP, 6 runs (96 to 102 atoms): 655 to 7,652 s each on 16 vCPUs (AMD EPYC, Intel Xeon).", "r²SCAN response to a field in VASP, 4 runs (96 to 102 atoms): 3,456 to 4,618 s each on 16 vCPUs (AMD EPYC).", "r²SCAN+rVV10 force constants in VASP, 4 runs (96 to 102 atoms): 1,210 to 2,502 s each on 16 vCPUs (AMD EPYC).", "r²SCAN+rVV10 elastic constants in VASP, 6 runs (96 to 102 atoms): 1,123 to 3,845 s each on 16 vCPUs (AMD EPYC, Intel Xeon).", "HSE06 levels in VASP, 4 runs (96 to 102 atoms): 413 to 664 s each on 16 vCPUs (AMD EPYC).", "r²SCAN optical spectrum in VASP, 4 runs (96 to 102 atoms): 892 to 1,567 s each on 16 vCPUs (AMD EPYC)."]}